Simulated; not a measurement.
{"formula": "Li3Fe2RhO6", "space_group": "C2/m", "property": "refractive index and optical absorption", "method": {"name": "r²SCAN+U by independent particles, moved to HSE06's gap, without excitons, local fields, phonons or spin–orbit coupling", "program": "dft", "known_error": "We have no test on magnets, and in our tests on 54 other crystals with direct gaps over 1.2 eV, it missed the refractive index measured below the gap by 3% on average."}, "notes": ["In a magnet one shift for all transitions is crude, and those within an ion's own shell, which colour many such crystals, are missing.", "The onsets share the error of HSE06's gap. In our tests on 44 magnetic insulators of 3d metals, HSE06 missed the measured gap, mostly an edge of absorption, by 0.7 eV on average, and was usually too wide.", "The remaining notes are on the crystal's structure and ground state.", "In our tests on oxides, the gap in r²SCAN with a U missed measured ones by 0.5 eV on average, and was about as often too wide as too narrow.", "r²SCAN+U can choose the wrong magnetic order, or give one to a crystal that really has none."], "structure": {"cell": {"a": 5.117, "b": 8.865, "c": 5.135, "beta": 109.34}, "sites": [["Li", "2a", 0, 0, 0], ["Li", "4g", 0, 0.3376, 0], ["Fe", "4h", 0, 0.167, 0.5], ["Rh", "2d", 0, 0.5, 0.5], ["O", "4i", 0.2409, 0, 0.7337], ["O", "8j", 0.2461, 0.3316, 0.7332]], "relaxed_in": "r²SCAN+U (U = 2.5 eV on Fe)", "starting_structure": "a guess, made by putting other elements into another crystal's structure, and relaxing or resizing it with learned potentials"}, "values": {"refractive_index_at_long_wavelengths": 2.24, "electronic_permittivity": 5.02, "refractive_index_at_589_nm": 2.38, "refractive_index_at_589_nm_by_polarisation": {"perpendicular to the ab plane": 2.12, "along a": 2.5, "along b": 2.5}, "birefringence_at_long_wavelengths": 0.275, "birefringence_at_589_nm": 0.383, "abbe_number": 9.2, "onset_of_direct_absorption_at_1_per_μm_eV": 3.04, "onset_above_band_gap_eV": 0.09, "onset_of_direct_absorption_at_10_per_μm_eV": 3.07, "direct_absorption_at_589_nm_per_μm": 0, "efficiency_of_an_ideal_solar_cell_0.5_μm_thick_by_direct_absorption_percent": 4.0}, "ground_state": {"method": "r²SCAN+U", "program": "dft", "energy_above_hull_meV_per_atom": 3, "magnetic_order": "antiferromagnetic"}, "notes_on_the_results": {"notes": ["Every transition is moved up by 1.17 eV, which makes the least direct gap 3.04 eV, as in HSE06. The band gap in HSE06 is 2.95 eV, and without phonons nothing is absorbed between the two.", "The transition across r²SCAN+U's least direct gap is weak: its Kane energy 2|p|²/m is 0.11 eV, as a mean over polarisations. No transition at that point up to 3.0 eV higher has a mean Kane energy of 1 eV. But absorption is strong just above that gap, so the transition across the least direct gap doesn't describe the edge.", "The polarisations' onsets lie close together: their spread, from where one reaches 1 per μm to where all do, is 0.07 eV.", "Up to 10 eV, the mean ε₂, smoothed by 0.1 eV, has peaks of 5.1 at 3.3 eV, 2.4 at 4.8 eV and 9.6 at 6.4 eV.", "Sunlight (AM1.5G) offers 2.1 mA/cm² above the band gap of 2.95 eV, of which a film 500 nm thick on a mirror, with no reflection at its front, absorbs 1.7 by direct transitions. With only the radiative loss of a perfect absorber with that gap, a film's efficiency would be 4.0%."]}, "run_times": {"this_property": ["HSE06 single point with band energies (24 atoms, 32 k-points, bands at 4 k-points, spin-polarised): 54 s on 16 vCPUs (Intel Xeon).", "r²SCAN+U single point with independent-particle optics (24 atoms, 225 k-points, 180 bands, k·p interpolation between the k-points, spin-polarised): 2.9 min on 16 vCPUs (Intel Xeon).", "r²SCAN+U single point with independent-particle optics (24 atoms, 225 k-points, 1 k-point for the optics, 62 empty bands, spin-polarised): 55 s on 16 vCPUs (Intel Xeon).", "Together these used 75 vCPU-minutes."]}}